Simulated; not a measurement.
{"formula": "CaAuGa2", "space_group": "Cmcm", "property": "Mössbauer parameters", "of": {"nucleus": "197Au"}, "method": {"name": "r²SCAN", "program": "dft", "known_error": "Those of linear gold(I) were 11 to 38% too small, and those of square-planar gold(III) up to 1.9 mm/s off, most of all where the measured one is near zero."}, "notes": ["Spin–orbit coupling is left out, which can move the gradients at and beside Au. In our tests it moved some heavy elements' by next to nothing, and Bi's in Bi₂Se₃ by over half.", "The line was fitted to shifts from −1.47 to +2.45 mm/s, so one outside that range may be further off."], "structure": {"cell": {"a": 4.493, "b": 10.309, "c": 6.745}, "sites": [["Ca", "4c", 0, 0.0888, 0.25], ["Au", "4c", 0, 0.7969, 0.25], ["Ga", "8f", 0, 0.375, 0.0559]], "relaxed_in": "r²SCAN", "starting_structure": "a calculated one from the Alexandria database"}, "values": {"sites": {"Au": {"isomer_shift_mm_per_s": null, "quadrupole_splitting_mm_per_s": -0.91, "Vzz_1e21_V_per_m2": -8.34, "asymmetry": 0.43, "Vzz_axis": "along a"}}}, "ground_state": {"method": "r²SCAN", "program": "dft", "energy_above_hull_meV_per_atom": 8, "magnetic_order": "none"}, "notes_on_the_results": {"notes": ["The parameters are for atoms at rest. Velocities are for the γ ray of 77.3 keV. The splitting has the sign of eQVzz, for the ground level's tabulated quadrupole moment Q of +547 mb (Stone, IAEA, INDC(NDS)-0833, 2021).", "At Au the isomer shift comes out as +3.70 mm/s.", "By Löwdin's projections in the DFT code, Au's d orbitals hold 9.54 electrons, and dxy + dx²−y² − (dxz + dyz)/2 − dz² is 0.00, with z along the axis of Vzz. These counts move charge from anions to cations, so they compare only between sites with like neighbours, and to about 0.03 electron. A positive imbalance makes Vzz more positive, but uneven p orbitals, which aren't counted, often outweigh it.", "The isomer shift is against a source in Pt, from the density at the nucleus by a straight line that is fitted to the measured shifts of 12 sites. It misses those by nearly a fifth of their range, so the shift isn't given as a value."]}, "run_times": {"this_property": ["r²SCAN single point with electric field gradients (8 atoms, 2,592 k-points): 2.9 min on 4 vCPUs (Intel Xeon).", "r²SCAN single point with electric field gradients on a coarser k-mesh as a check (8 atoms, 1,344 k-points): 2.0 min on 4 vCPUs (Intel Xeon).", "r²SCAN single point (8 atoms, 576 k-points): 32 s on 4 vCPUs (AMD EPYC).", "Together these used 22 vCPU-minutes."]}}